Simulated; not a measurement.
{"formula": "Nb6FePd", "space_group": "I4/mmm", "property": "electric field gradients and quadrupole couplings", "method": {"name": "r²SCAN", "program": "dft", "known_error": "In our tests on 74 crystals, none a known magnet or with a U, 83 quadrupole couplings lay typically 10% from the measured ones, but small ones can be far off, and in four salts with nearly degenerate d orbitals Fe's Mössbauer splittings were mostly 1.6 to 3 times too large."}, "notes": ["The gradients are for atoms at rest. Vzz is the tensor's principal value of largest size. A coupling is the size of eQVzz/h, for the isotope's tabulated quadrupole moment Q (Stone, IAEA, INDC(NDS)-0833, 2021). A site's number counts its element's sites in the structure's order.", "The gradients are those of the magnetic state, whose order, uneven filling of the orbitals or slight distortion can give a site a gradient or an asymmetry that the structure's symmetry forbids. Where it makes a site's atoms differ, the largest is given. An NQR line leaves out the hyperfine field of that order, which would split it.", "The remaining notes are on the crystal's structure and ground state.", "r²SCAN puts the magnetic metals Cr, Fe and Co too low in energy beside many of their compounds, so one that has been made can seem unstable, most of all where that element is among its competing phases.", "r²SCAN can give a metal moments that are too large, or that the real one lacks, and can choose the wrong order."], "caution": "Some of these results are doubtful; see the notes after them.", "values": {"sites": {"Nb1": {"Vzz_1e21_V_per_m2": 5.87, "asymmetry": 0.0, "Vzz_axis": "along c (towards a neighbouring Fe)", "isotope": "93Nb", "quadrupole_coupling_size_MHz": 45.4, "highest_NQR_line_MHz": 7.57}, "Nb2": {"Vzz_1e21_V_per_m2": 3.06, "asymmetry": 0.04, "Vzz_axis": "along c (towards a neighbouring Nb)", "isotope": "93Nb", "quadrupole_coupling_size_MHz": 23.7, "highest_NQR_line_MHz": 3.95}, "Fe": {"Vzz_1e21_V_per_m2": -3.47, "asymmetry": 0.0}, "Pd": {"Vzz_1e21_V_per_m2": null}}}, "structure": {"cell": {"a": 4.656, "c": 12.51}, "sites": [["Nb", "4e", 0, 0, 0.2466], ["Nb", "8g", 0, 0.5, 0.1233], ["Fe", "2a", 0, 0, 0], ["Pd", "2b", 0, 0, 0.5]], "relaxed_in": "r²SCAN", "starting_structure": "a calculated one from the Alexandria database"}, "ground_state": {"method": "r²SCAN", "program": "dft", "energy_above_hull_meV_per_atom": 102, "magnetic_order": "antiferromagnetic"}, "notes_on_the_results": {"notes": ["In 10²¹ V/m², Vzz comes out as −1.26 (asymmetry 0.00) at Pd. That isn't given as a value, since it changes much with the k-points.", "By Löwdin's projections, Nb1's d orbitals hold 4.41 electrons, and dxy + dx²−y² − (dxz + dyz)/2 − dz² is +0.01, with z along the axis of Vzz; Nb2's d orbitals hold 4.32 electrons, and dxy + dx²−y² − (dxz + dyz)/2 − dz² is +0.01, with z along the axis of Vzz. These counts move charge from anions to cations, so they compare only between sites with like neighbours, and to about 0.03 electron. A positive imbalance makes Vzz more positive, but uneven p orbitals, which aren't counted, often outweigh it.", "At Fe, a coarser mesh of k-points may change the gradient by up to a quarter, or by 0.04 × 10²¹ V/m² where it is small."]}, "run_times": {"this_property": ["r²SCAN single point with electric field gradients, 2 runs (16 atoms, spin-polarised): 19 s (324 k-points) and 66 s (726 k-points) on 16 vCPUs.", "r²SCAN single point (16 atoms, 324 k-points, spin-polarised): 49 s on 16 vCPUs (Intel Xeon).", "Together these used 36 vCPU-minutes."]}}